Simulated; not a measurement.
{"film": "amorphous In–Ga–Zn oxide (In:Ga:Zn = 1:3:2)", "defect": "an added O₂ molecule", "series": "O₂ molecules in amorphous In–Ga–Zn oxide (In:Ga:Zn = 1:3:2), from site to site", "method": "Plane-wave PAW DFT in our DFT code, at the one k-point (¼, ¼, ¼) and at the film's own fixed lattice. r²SCAN found the structures, with the middle of a smooth cutoff at 330 eV in the searches and then at 540 eV. HSE06, DD-PBE0 and HISS are single points at those structures, at 510 eV. DD-PBE0 has 1/ε∞ = 0.294 of exact exchange, by the film's calculated ε∞, and HISS is a double range-separated hybrid. An even number of electrons was relaxed without spin, and then tested for a lower magnetic state in r²SCAN, but not in the hybrids. \"HSE06, relaxed\" is no single point, but has each structure converged again in HSE06. At each charge DFT relaxed starting structures about the site. Where a first round of those gave a form of the wanted sort, with an even number of electrons, a learned potential proposed more. The lowest form of that sort was taken, which needn't be the lowest in the cell. Where hops were searched, it then settled, step by step, into any lower minimum that it reaches with its charge kept, either over less than 0.2 eV or, if that minimum is no hop away, by a way no higher than its lowest hop. The film wasn't annealed about it. The two added O stay bonded: as a molecule at 0, a superoxide at −1 and a peroxide at −2. Unlike other even forms, the molecule was relaxed with spin, as a triplet, and has to keep at least 1.4 of its spin of 2 on its own atoms. Two separate added O may lie lower, and so may the charge −4, as two oxide ions. The first starts lay within about 3.5 Å of the chosen O, and were followed wherever they relaxed to. No dispersion correction was added, which would lower a molecule's energy in the film. Its turning and rattling are treated as harmonic vibrations, which is crude in a wide void. A formation energy has the Fermi level at the same method's conduction edge, counts O from ½O₂ at rest, and has Kumagai and Oba's correction for a charge's images. A level (q/q′) is the Fermi level at which those charges' lowest forms tie. Unless they say otherwise, levels are counted from the same method's conduction edge in the perfect cell, with its atoms at rest, so a positive one is in the band. The valence edge is that cell's highest filled level, and a level under it means that the holes would rather be in the band. Two charges' forms may lie at different places, and what is calculated from both then includes the energy of that move. The edges are from a 2×2×2 mesh through Γ. Electrons that spread over more than a quarter of the atoms are the band's, and give no value. Atoms' charges and spins, lengths and harmonic wavenumbers are r²SCAN's, the last with all but the defect's own atoms held. A free energy adds the ideal gases, those atoms' modes and an O₂'s spin states, less the chosen O's three modes for each O of the film that those atoms include or replace, and no other change in the film's vibrations or edges. To see whether the glass itself had relaxed, each of r²SCAN's forms was undone and relaxed, which can miss a gain. A form one hop away wasn't, and may include one. It's the end of a hop that was recorded, and others may end lower. In, Ga and Zn count as bonded to O, F or N within 2.65, 2.35 and 2.5 Å, and to Cl within 0.35 more. Two anions are bonded within 2.1 Å, or 2.3 with Cl. A metal's count of O leaves out an added O₂. Its bond to O is broken or made if it passes that length by 0.15 Å on both sides. Coordinates are in Å from the middle of the defect's anions, or from the O that has most of a lone hole, as are a form's distances to the chosen site and to other forms. The film's change leaves out any atom that is added or taken out, with its bonds.", "film's_making": "The film is modelled by 8 cubic, periodic and stoichiometric cells of 168 atoms, with no surface and no hydrogen of their own. A learned potential cooled each from a melt, at 10 K/ps from 1,900 to 700 K, at no pressure. r²SCAN relaxed the cells to zero pressure, though a cube keeps a shear stress of about 1 GPa, and aged them: it put a vacancy (neutral, and +2) or a proton at each O, or a hydride beside each metal atom, relaxed, undid that and relaxed again, and kept any form that was over 0.04 eV lower with no O–O or metal–metal bond. A wider search can still find lower ones. A sputtered or ALD film isn't made so, and its structure may differ.", "known_errors": "At 30 sites of ten such defects in three compositions, r²SCAN's search was repeated with up to twice the starts and other random shakes. Of their 55 forms, 51 kept their energy within 0.05 eV. The other four differed by 0.3 to 0.5 eV (20 to 35% of r²SCAN's mean gap), two each way, so a search can miss a lower form. In cells four times as large, relaxed again in r²SCAN at the lower cutoff and with no new search, 55 formation energies moved by 0.13 eV, and 39 levels by 0.12 (root mean squares; both about 9% of that gap). Those of charged added O, of two holes and of two trapped electrons moved by up to 0.5. At the same structures, 16 r²SCAN levels differed in VASP by 0.04 eV, and 47 formation energies by 0.08 (root mean squares; 3 and 6% of that gap). From each method's conduction edge, 27 two-electron levels of added O, and of N, F or Cl in an O's place, lay on average 0.60 eV higher in r²SCAN than in the RPA with G₀W₀'s edge, and 0.42 higher in HSE06 (20 and 14% of G₀W₀'s gap). DD-PBE0's and HISS's differed from the RPA's by 2 and 4% of it (root mean squares).", "lab_check": "No energy or level of this defect in an amorphous film was compared with a measurement, so those and their trends with composition are unchecked. We found no sound measured energy of a peroxide of In, Ga or Zn. In crystals, the enthalpies of making Li₂O₂, SrO₂ and BaO₂ from their metals' oxides and O₂ were compared with measured ones, at 298 K and with r²SCAN's harmonic modes. HSE06's were too high by 0.29 eV for each added O (a root mean square; 49% of their size), which misses our bar of 0.2 eV, DD-PBE0's by 49%, HISS's by 41% and r²SCAN's by 27%. HSE06's changes between metals were off by 17% of the measured changes, within our bar of 50%. HSE06's gap of amorphous InGaZnO₄ is 21% under measured ones, and DD-PBE0's and HISS's are 8 to 9% over.", "cell": {"atoms": "In12 Ga36 Zn24 O96", "side_Å": 12.84, "film's_density_g/cm³": 5.48}, "site": "cell 8, site 149, an O that was chosen beside its cell's widest void", "cell's_gap_eV": {"r²SCAN": 1.59, "HSE06": 2.72, "DD-PBE0": 3.86, "HISS": 3.68, "HSE06, relaxed": 2.79}, "calculated_static_permittivity_in_the_correction": 11.3, "charges": [{"charge": "0", "starting_structures": "28, of which 3 shared their charge with a band, or had another spin on the molecule", "it_is": "a triplet O₂ molecule", "bonds": ["O–O at 1.207 Å"], "its_anions": [{"atom": "O", "its_metals_(and_how_many_O_each_has)": "none", "Bader_charge_e": -0.08, "spin": 0.91}, {"atom": "O", "its_metals_(and_how_many_O_each_has)": "none", "Bader_charge_e": -0.02, "spin": 0.94}], "from_the_chosen_site_Å": 2.34, "film's_change": {"furthest_move": "O by 1.20 Å", "move_over_0.5_Å": "2 O and 3 Ga", "bonds_broken": "1 In–O and 1 Zn–O", "bonds_made": "3 Ga–O and 1 Zn–O"}, "atoms_within_3.5_Å_xyz": "O -0.06 0.45 0.40; O 0.06 -0.45 -0.40; O -2.53 0.59 -0.59; O 0.43 -1.70 2.06; O -0.29 1.91 -1.92; O 2.70 -0.02 0.44; Ga -1.56 0.60 -2.20; Ga 1.92 -0.59 2.03; Zn -1.15 -0.73 2.62; O -0.73 -0.82 -3.03; O 1.20 0.93 2.86; O -2.17 -1.94 1.46; Zn 2.78 1.79 -0.08; Ga -0.62 -3.03 1.27; O 2.21 -1.94 -1.72", "its_own_atoms'_wavenumbers_cm⁻¹": [1564, 241, 198, 142, 130, 74], "formation_energy_eV": {"r²SCAN": 0.71, "HSE06": 1.16, "DD-PBE0": 1.15, "HISS": 1.21, "HSE06, relaxed": 1.14}, "to_add_for_a_free_energy_eV": {"against": "0.2 bar of O₂", "100 °C": 0.63}}, {"charge": "−1", "starting_structures": "15, of which 1 shared their charge with a band, or had another spin on the molecule", "it_is": "a superoxide ion", "bonds": ["O–O at 1.328 Å"], "its_anions": [{"atom": "O", "its_metals_(and_how_many_O_each_has)": "Zn at 2.05 Å (3 O), In at 2.50 Å (5 O)", "Bader_charge_e": -0.47, "spin": 0.38}, {"atom": "O", "its_metals_(and_how_many_O_each_has)": "Ga at 2.19 Å (4 O)", "Bader_charge_e": -0.32, "spin": 0.54}], "from_the_chosen_site_Å": 2.45, "film's_change": {"furthest_move": "O by 1.19 Å", "move_over_0.5_Å": "4 O and 2 Ga", "bonds_broken": "1 In–O and 1 Zn–O", "bonds_made": "3 Ga–O and 1 Zn–O"}, "its_own_atoms'_wavenumbers_cm⁻¹": [1160, 442, 302, 268, 212, 173], "highest_filled_Kohn–Sham_level,_where_it's_over_the_valence_edge_and_lies_at_the_defect,_from_the_conduction_edge_eV": {"r²SCAN": -1.25, "HSE06": -2.51, "DD-PBE0": -3.69, "HSE06, relaxed": -2.35}, "formation_energy_eV": {"r²SCAN": -0.18, "HSE06": 0.03, "DD-PBE0": -0.45, "HISS": -0.36, "HSE06, relaxed": -0.05}, "of_which_the_images'_correction_in_r²SCAN_eV": 0.12, "to_add_for_a_free_energy_eV": {"against": "0.2 bar of O₂"}}, {"charge": "−2", "starting_structures": "40", "it_is": "a peroxide ion", "bonds": ["O–O at 1.480 Å"], "its_anions": [{"atom": "O", "its_metals_(and_how_many_O_each_has)": "Zn at 1.99 Å (3 O), In at 2.25 Å (5 O)", "Bader_charge_e": -0.69}, {"atom": "O", "its_metals_(and_how_many_O_each_has)": "Ga at 1.89 Å (3 O), In at 2.26 Å (5 O)", "Bader_charge_e": -0.71}], "from_the_chosen_site_Å": 2.75, "film's_change": {"furthest_move": "O by 1.58 Å", "move_over_0.5_Å": "2 O, 1 Zn and 1 Ga", "bonds_broken": "1 Ga–O and 2 Zn–O", "bonds_made": "1 Ga–O and 1 Zn–O"}, "atoms_within_3.5_Å_xyz": "O 0.10 0.51 0.53; O -0.10 -0.51 -0.53; Zn -0.02 -0.60 2.18; Ga -0.06 0.22 -2.27; In -2.25 -1.20 -0.41; In -1.55 2.00 0.88; O -2.51 0.92 -0.65; O -1.14 -2.13 1.33; O 1.07 1.62 -2.00; O 1.54 -1.81 1.84; Ga 0.47 -3.08 1.09; O 0.09 2.63 2.17; Zn 1.02 3.23 -0.83", "its_own_atoms'_wavenumbers_cm⁻¹": [874, 566, 445, 369, 299, 267], "highest_filled_Kohn–Sham_level,_where_it's_over_the_valence_edge_and_lies_at_the_defect,_from_the_conduction_edge_eV": {"HSE06, relaxed": -2.29}, "formation_energy_eV": {"r²SCAN": -0.75, "HSE06": -0.77, "DD-PBE0": -1.77, "HISS": -1.79, "HSE06, relaxed": -0.85}, "of_which_the_images'_correction_in_r²SCAN_eV": 0.5, "to_add_for_a_free_energy_eV": {"against": "0.2 bar of O₂", "100 °C": 0.78}}], "between_the_charges'_forms_in_r²SCAN_Å": {"0 and −1": 0.6, "0 and −2": 1.1, "−1 and −2": 0.5}, "levels_from_the_conduction_edge_eV": {"(0/−2)": {"r²SCAN": -0.73, "HSE06": -0.97, "DD-PBE0": -1.46, "HISS": -1.5, "HSE06, relaxed": -1.0}, "(0/−1)": {"r²SCAN": -0.89, "HSE06": -1.13, "DD-PBE0": -1.6, "HISS": -1.57, "HSE06, relaxed": -1.19}, "(−1/−2)": {"r²SCAN": -0.57, "HSE06": -0.81, "DD-PBE0": -1.31, "HISS": -1.43, "HSE06, relaxed": -0.8}}, "correlation_energy_U,_the_second_electron's_level_less_the_first's_eV": {"r²SCAN": 0.32, "HSE06": 0.32, "DD-PBE0": 0.29, "HISS": 0.15, "HSE06, relaxed": 0.39}, "stablest_of_these_charges_at_the_conduction_edge,_before_any_hop": {"r²SCAN": "−2", "HSE06": "−2", "DD-PBE0": "−2", "HISS": "−2", "HSE06, relaxed": "−2"}, "those_methods_agree_on_it": true, "notes": ["At charge 0, this is the form into which it settled while its hops were searched, 0.06 eV under the first search's lowest in r²SCAN."], "note_on_the_runs": "A run of rough relaxations has up to four, with the time of all and the steps of the longest.", "run_times": ["rough r²SCAN relaxations of a search, in our DFT code, 8 runs (168 to 170 atoms): 57 to 2,074 s each on 8 vCPUs (AMD EPYC, Intel Xeon).", "rough r²SCAN relaxations of a search, in our DFT code, 33 runs (168 to 170 atoms): 64 to 2,703 s each on 4 vCPUs (AMD EPYC, Intel Xeon).", "relaxations with a learned potential, and not DFT, 2 runs (170 atoms): 6 to 8 s each on one shared H100.", "r²SCAN relaxation and single point, in our DFT code, 2 runs (170 atoms): 401 to 632 s each on 16 vCPUs (AMD EPYC, Intel Xeon).", "single points in HSE06, DD-PBE0, HISS, with the search for lower states, in our DFT code, 3 runs (170 atoms): 63 to 148 s each on one H100.", "HSE06 relaxation and single point, in our DFT code, 3 runs (170 atoms): 24 to 61 s each on one H100.", "r²SCAN force constants by finite differences, in our DFT code, 6 runs (168 to 170 atoms): 357 to 1,861 s each on 8 vCPUs (AMD EPYC, Intel Xeon).", "r²SCAN relaxation and single point, in our DFT code, 6 runs (168 to 170 atoms): 163 to 840 s each on 8 vCPUs (AMD EPYC, Intel Xeon).", "the molecule O₂ in each method, in our DFT code (2 atoms): 68 s on one H200.", "single points in HSE06, DD-PBE0, HISS, with the search for lower states, in our DFT code (170 atoms): 3,335 s on 32 vCPUs (Intel Xeon).", "HSE06 relaxation and single point, in our DFT code (170 atoms): 1,112 s on 32 vCPUs (AMD EPYC).", "single points in HSE06, DD-PBE0, HISS, with the search for lower states, in our DFT code (170 atoms): 13,709 s on 16 vCPUs (Intel Xeon).", "HSE06 relaxation and single point, in our DFT code (170 atoms): 2,058 s on 16 vCPUs (AMD EPYC).", "single points in HSE06, DD-PBE0, HISS, with the search for lower states, in our DFT code (168 atoms): 42 s on one H200.", "HSE06 relaxation and single point, in our DFT code (168 atoms): 28 s on one H200.", "single points in r²SCAN, HSE06, DD-PBE0, HISS, with the search for lower states, in our DFT code (168 atoms): 141 s on one H200.", "single points in HSE06, with the search for lower states, in our DFT code (168 atoms): 35 s on one H200."]}